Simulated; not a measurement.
{"formula": "AcSnRuO6", "space_group": "P-31c", "property": "orbital make-up of the electronic states", "method": {"name": "r²SCAN, with Löwdin's projections of the states", "program": "our DFT code", "known_error": "In our tests on 61 crystals, our DFT code and VASP agreed within 0.05 eV on a centre and 1 point on a share nine times in ten, but another choice of orbitals often changes a share by 10 to 60% of itself, and typically moves a centre by 0.1 eV, or by 0.3 for an early metal's d and 0.7 for a metal's p."}, "notes": ["Our DFT code projects the states on free atoms' orbitals, made orthogonal by Löwdin's method, and our own script averages over energy, so counts and shares are approximate.", "A shell's centre is the mean energy of the middle 80% of its filled states, over all its element's atoms, and its marks are the means around their 10% and 90% points. Its count includes its share of the bonds, so a formally empty shell has one too.", "What a shell has below the lowest energy that is counted, as in the 2s bands of N, O and F, is left out, so its count can be short.", "Energies are from the valence-band top, and states are counted down to −12 eV, or −17 for Sn 5s. A shell may have gaps between its marks, so its centre is a mean and needn't be a level. Weight in a distant band can pull a mark far out, and the centre too.", "The shares of the highest filled and the lowest empty state are means over any states that are degenerate with them. Those within 0.3 eV can differ, since a flatter band nearby can outweigh that state.", "The rest of the states lies in shells that aren't named, such as most elements' outer s, or in no orbital, as between the atoms. Most metals' empty p shells aren't projected on, so their neighbours' counts and shares take in part of that weight.", "The d shell of Ac is wide enough to take in part of the neighbours' states, so its weight in the filled states can be too high.", "The f shell of Ac is empty in the free atom, so its count is mixed in from other states, and its weight in the filled states depends much on the projection.", "These states are calculated without spin–orbit coupling, which would split Sn 5p.", "The remaining notes are on the crystal's structure and ground state.", "The magnetic orders were compared without spin–orbit coupling, which is strong on Ru, and can change which is lowest.", "r²SCAN can choose the wrong magnetic order, or give one to a crystal that really has none."], "caution": "The crystal's structure or ground state is in some doubt; see the notes after the results.", "structure": {"cell": {"a": 5.326, "c": 10.699}, "sites": [["Ac", "2b", 0, 0, 0], ["Sn", "2c", "1/3", "2/3", 0.25], ["Ru", "2d", "2/3", "1/3", 0.25], ["O", "12i", 0.0153, 0.3817, 0.6464]], "relaxed_in": "r²SCAN", "starting_structure": "a calculated one from the Alexandria database"}, "values": {"filled_shells": {"Ac 6d": {"electrons_per_atom": 0.9, "centre_eV": -3.13, "lower_mark_eV": -5.6, "upper_mark_eV": -1.1}, "Ac 5f": {"electrons_per_atom": 0.4, "centre_eV": -2.56, "lower_mark_eV": -5.3, "upper_mark_eV": -0.8}, "Sn 5s": {"electrons_per_atom": 0.6, "centre_eV": -6.33, "lower_mark_eV": -7.0, "upper_mark_eV": -3.1}, "Sn 5p": {"electrons_per_atom": 0.8, "centre_eV": -4.15, "lower_mark_eV": -5.7, "upper_mark_eV": -1.8}, "Ru 4d": {"electrons_per_atom": 5.5, "centre_eV": -3.95, "lower_mark_eV": -5.9, "upper_mark_eV": -0.3}, "O 2p": {"electrons_per_atom": 4.8, "centre_eV": -2.67, "lower_mark_eV": -5.4, "upper_mark_eV": -0.9}}, "shares_within_0.3_eV_of_the_valence_band_top_percent": {"O 2p": 57, "Ru 4d": 37, "Ac 6d": 2, "Ac 5f": 1, "Sn 5p": 1, "the rest": 3}, "shares_within_0.3_eV_of_the_conduction_band_bottom_percent": {"Ru 4d": 64, "O 2p": 28, "Ac 6d": 2, "Sn 5s": 2, "Ac 5f": 1, "Sn 5p": 1, "the rest": 2}, "shares_of_the_highest_filled_state_percent": {"O 2p": 60, "Ru 4d": 36, "Ac 6d": 1, "Ac 5f": 1, "the rest": 2}, "shares_of_the_lowest_empty_state_percent": {"Ru 4d": 67, "O 2p": 23, "Ac 6d": 3, "Sn 5s": 3, "Sn 5p": 1, "Ac 5f": 1, "the rest": 2}}, "ground_state": {"method": "r²SCAN", "program": "our DFT code", "energy_above_hull_meV_per_atom": 0, "magnetic_order": "antiferromagnetic"}, "notes_on_the_results": {"notes": ["The remaining notes are on the crystal's structure and ground state.", "Without a U, the gap in r²SCAN of a compound with moments on an open d shell can be several times too narrow."]}, "run_times": {"this_property": ["Our DFT code, r²SCAN single point with density of states (36 atoms, 45 k-points, 396-point k-mesh for the density of states, spin-polarised): 9.8 min on 16 vCPUs (Intel Xeon)."]}}